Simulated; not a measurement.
{"formula": "FeV2S4", "space_group": "P1", "property": "band gap", "method": {"name": "HSE06, without phonons or spin–orbit coupling", "program": "dft", "known_error": "In our tests on 44 magnetic insulators of 3d metals, HSE06 missed the measured gap, mostly an edge of absorption, by 0.7 eV on average, and was usually too wide."}, "notes": ["The least direct gap is taken within one spin.", "HSE06's band edges were sought on its k-mesh, at points where the ground state's bands lie at or near their edges, and where its own levels pointed to a narrower gap. So a place that symmetry doesn't fix is usually taken from those bands, and is only rough.", "HSE06 can open a false gap in a magnetic chalcogenide, pnictide or intermetallic compound of V, Cr, Fe, Co or Ni that is really a metal, or make a real gap far too wide: in one of our tests three times the measured one.", "Coordinates of k are in the reciprocal axes of the conventional cell.", "The remaining notes are on the crystal's structure and ground state.", "r²SCAN's large moments can open a gap in a chalcogenide or pnictide of Fe, Co or Ni that is really a metal, as FeSe is, though a real gap may also be over twice as wide.", "r²SCAN can choose the wrong magnetic order, or give one to a crystal that really has none."], "caution": "The crystal's structure or ground state is in some doubt; see the notes after the results.", "structure": {"cell": {"a": 6.503, "b": 6.695, "c": 11.966, "alpha": 88.64, "beta": 89.22, "gamma": 63.08}, "sites": [["Fe", "1a", 0, 0, 0], ["Fe", "1a", 0.0322, 0.4452, 0.2296], ["Fe", "1a", 0.2901, 0.1851, 0.4856], ["Fe", "1a", 0.5468, 0.9078, 0.7523], ["V", "1a", 0.0512, 0.8993, 0.4809], ["V", "1a", 0.2613, 0.7082, 0.2394], ["V", "1a", 0.301, 0.6516, 0.7245], ["V", "1a", 0.5123, 0.4619, 0.4904], ["V", "1a", 0.5495, 0.3925, 0.9745], ["V", "1a", 0.7637, 0.2236, 0.7411], ["V", "1a", 0.778, 0.6958, 0.9752], ["V", "1a", 0.8072, 0.1379, 0.2267], ["S", "1a", 0.1452, 0.5508, 0.5671], ["S", "1a", 0.1579, 0.0425, 0.6508], ["S", "1a", 0.16, 0.5658, 0.0656], ["S", "1a", 0.1705, 0.0585, 0.155], ["S", "1a", 0.4021, 0.3, 0.8158], ["S", "1a", 0.3951, 0.7887, 0.9026], ["S", "1a", 0.4144, 0.3198, 0.3174], ["S", "1a", 0.4144, 0.8109, 0.3994], ["S", "1a", 0.6522, 0.537, 0.1455], ["S", "1a", 0.6486, 0.0485, 0.0672], ["S", "1a", 0.6635, 0.0751, 0.5711], ["S", "1a", 0.6655, 0.5684, 0.6483], ["S", "1a", 0.897, 0.7982, 0.3184], ["S", "1a", 0.9043, 0.2882, 0.3981], ["S", "1a", 0.917, 0.8285, 0.8167], ["S", "1a", 0.9087, 0.3273, 0.8974]], "relaxed_in": "r²SCAN", "starting_structure": "a calculated one from the Alexandria database"}, "values": {"band_gap_eV": 1.21, "gap_type": "between opposite spins", "valence_top_at": "zone-boundary point k = (0, 0.5, 0)", "conduction_bottom_at": "zone-boundary point k = (0.5, 0.5, 0)", "least_direct_gap_eV": 1.3, "least_direct_gap_at": "near k = (0.31, 0.53, 0.27)"}, "ground_state": {"method": "r²SCAN", "program": "dft", "energy_above_hull_meV_per_atom": 22, "band_gap_eV": 0.12, "magnetic_order": "ferrimagnetic"}, "notes_on_the_results": {"notes": ["The valence top is in the spin of the positive moments, and the conduction bottom in the other.", "The remaining notes are on the crystal's structure and ground state.", "The crystal's relaxation moved far from the starting structure."]}, "run_times": {"this_property": ["HSE06 single point with band energies (28 atoms, 18 k-points, bands at 8 k-points, spin-polarised): 3.3 min on 16 vCPUs (AMD EPYC)."]}}